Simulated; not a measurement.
{"property": "segregation of a dopant, solute or vacancy to a planar fault", "host": "Ru", "host_structure": "fcc", "fault": "coherent twin boundary on (1 1 1)", "guest": "Ga on a site of Ru", "series": ["Guests on sites of Ru at the coherent twin boundary on (1 1 1) in fcc Ru"], "definition": "A segregation energy is that of the cell with the guest at a site, less that with it at the reference, 8.7 Å from the fault's middle. A negative one means that the fault binds the guest.", "method": "r²SCAN, with plane waves and PAW, in a fixed periodic cell of 192 sites, in which the faults lie 17 Å apart and the guest 9.3 Å from its images. The learned potential PET-MAD, which knows no charge, relaxed 15 starts, with the guest or its neighbours pushed off each site. r²SCAN relaxed every atom, from each ideal site, keeping each start's symmetry. The plane waves faded out smoothly about a cutoff of 450 eV, with Gaussian smearing of 0.2 eV, and energies are taken to zero width. It was relaxed on 4×4×1 k-points, and its energy is on 7×7×2. The DFT code's search for lower electronic states ran on each final structure, on the coarser mesh, and included magnetic ones. PBEsol and RPBE repeated the main sites as single points on r²SCAN's structures, at 360 and 360 eV. The structures were scaled by 0.996 for PBEsol and 1.012 for RPBE, which brings the pure host to that functional's own volume. There is no spin–orbit coupling, and no vibration or temperature. Neighbours are listed out to 3.27 Å, or to 1.22 times the nearest one's distance if that is more.", "known_errors": "No segregation energy has been checked directly. The changes that they imply in an intrinsic fault's energy missed their check against four measured alloys of Cu and Ag, with 5 to 10% of solute: all fell, as measured, but the median error was 75% (8 mJ/m²), and the three of Cu fell too far. Wider or longer cells, or denser k-meshes, moved the energies of ten substitutional solutes in nonmagnetic elemental metals by 0.005 eV (5%) on average, and at most by 0.02. Larger cells weren't tried in compounds. A search with three times the starts and no symmetry changed one of 13 cases drawn at random, none of them an interstitial, by over 0.01 eV. That was Ni in TiN, by 0.06, which can leave its site in several directions. A metal's expansion is an estimate, corrected by the finer mesh's stress and a guessed stiffness, and can differ by 0.05 Å from its relaxed structure's.", "doubts": ["Some of these results are doubtful; see the notes after them."], "segregation_energy_on_the_site_nearest_the_fault's_middle_eV": {"r2SCAN": 0.141, "PBEsol": 0.134, "RPBE": 0.149}, "agreement": "The methods agree on the sign. They span 0.015, or 11% of their mean size.", "lowest_site_near_the_fault": {"height_ang": -4.36, "segregation_energy_eV": {"r2SCAN": -0.06, "PBEsol": -0.064, "RPBE": -0.056}}, "sites": [{"height_ang": 0.0, "segregation_energy_eV": {"r2SCAN": 0.141, "PBEsol": 0.134, "RPBE": 0.149}, "r2SCAN": {"without_the_guest": {"stacking": "hexagonal", "neighbours_ang": "6 Ru at 2.638, 6 Ru at 2.677", "bader_charge_e": 0.01}, "neighbours_ang": "6 Ru at 2.681, 6 Ru at 2.714", "move_off_the_site_ang": 0.0, "bader_charge_e": 0.42, "segregation_on_the_coarser_mesh_eV": 0.188}}, {"height_ang": -2.14, "segregation_energy_eV": {"r2SCAN": 0.192, "PBEsol": 0.184, "RPBE": 0.182}, "r2SCAN": {"without_the_guest": {"stacking": "cubic", "neighbours_ang": "3 Ru at 2.638, 6 Ru at 2.677, 3 Ru at 2.709", "bader_charge_e": 0.0}, "neighbours_ang": "3 Ru at 2.692, 3 Ru at 2.705, 6 Ru at 2.725", "move_off_the_site_ang": 0.07, "bader_charge_e": 0.41, "segregation_on_the_coarser_mesh_eV": 0.22}}, {"height_ang": -4.36, "segregation_energy_eV": {"r2SCAN": -0.06, "PBEsol": -0.064, "RPBE": -0.056}, "r2SCAN": {"without_the_guest": {"stacking": "cubic", "neighbours_ang": "3 Ru at 2.661, 6 Ru at 2.677, 3 Ru at 2.709", "bader_charge_e": -0.01}, "neighbours_ang": "9 Ru at 2.720, 3 Ru at 2.742", "move_off_the_site_ang": 0.02, "bader_charge_e": 0.39, "segregation_on_the_coarser_mesh_eV": -0.044}}, {"height_ang": -6.53, "segregation_energy_eV": {"r2SCAN": 0.107}, "r2SCAN": {"without_the_guest": {"stacking": "cubic", "neighbours_ang": "3 Ru at 2.661, 6 Ru at 2.677, 3 Ru at 2.682", "bader_charge_e": 0.01}, "neighbours_ang": "9 Ru at 2.717, 3 Ru at 2.721", "move_off_the_site_ang": 0.01, "bader_charge_e": 0.4, "segregation_on_the_coarser_mesh_eV": 0.099}}, {"height_ang": -8.72, "role": "the reference", "stands_at_eV": 0.0, "r2SCAN": {"without_the_guest": {"stacking": "cubic", "neighbours_ang": "6 Ru at 2.677, 6 Ru at 2.682", "bader_charge_e": 0.0}, "neighbours_ang": "6 Ru at 2.720, 6 Ru at 2.725", "move_off_the_site_ang": 0.0, "bader_charge_e": 0.39}}], "change_in_the_fault's_energy_for_each_percent_of_those_sites_mJ_per_m2": {"about": "It's an estimate for dilute guests spread at random, with no segregation. One part sums the energies on the 5 atomic planes of Ru nearest the fault, and is uncertain by about 13.8, from the reference alone. The other is from the fault's own stress, as each per cent changes the lattice by +0.031%, taken as alike along all axes.", "r2SCAN": 9.3, "its_parts": {"from_the_sites": 10.5, "from_the_lattice": -1.2}}, "relaxation_volume_at_the_reference_from_the_cell's_pressure_r2SCAN_ang3": 1.2, "clean_fault_r2SCAN": {"energy_mJ_per_m2": -252, "expansion_along_the_normal_ang": -0.04, "volume_for_each_site_ang3": 13.53}, "perfect_crystal_r2SCAN": {"space_group": "Fm-3m (225)", "unstrained_cell_to_which_the_indices_refer": {"a_ang": 3.786, "b_ang": 3.786, "c_ang": 3.786, "alpha": 90.0, "beta": 90.0, "gamma": 90.0}, "bulk_modulus_at_fixed_shape_and_sites_GPa": 332}, "structures_r2SCAN": {"about": "The atoms are those nearest the guest, in Å from it, with z along the fault's normal.", "cell_ang": [[8.031, -4.636, 0.0], [0.0, 9.273, 0.0], [0.0, 0.0, 34.883]], "at_a_height_of_0.0_ang": ["Ga 0.000 0.000 0.000", "Ru 1.332 2.326 0.000", "Ru 2.681 -0.010 0.000", "Ru -1.349 -2.317 0.000", "Ru 1.349 -2.317 0.000", "Ru -2.681 -0.010 0.000", "Ru -1.332 2.326 0.000", "Ru -1.374 0.793 -2.201", "Ru -1.374 0.793 2.201", "Ru 0.000 -1.587 -2.201", "Ru 0.000 -1.587 2.201", "Ru 1.374 0.793 -2.201", "Ru 1.374 0.793 2.201", "Ru -2.674 -1.544 -2.135", "Ru -2.674 -1.544 2.135", "Ru 2.674 -1.544 -2.135", "Ru 2.674 -1.544 2.135", "Ru 0.000 3.087 -2.135", "Ru 0.000 3.087 2.135", "Ru 4.010 0.778 -2.136", "Ru 4.010 0.778 2.136", "Ru -2.678 3.083 -2.136", "Ru -2.678 3.083 2.136", "Ru -1.331 -3.861 -2.136", "Ru -1.331 -3.861 2.136", "Ru 1.331 -3.861 -2.136", "Ru 1.331 -3.861 2.136", "Ru 2.678 3.083 -2.136", "Ru 2.678 3.083 2.136", "Ru -4.010 0.778 -2.136"], "at_the_reference": ["Ga 0.000 0.000 0.000", "Ru 1.360 2.356 0.000", "Ru 2.720 0.000 0.000", "Ru -1.360 -2.356 0.000", "Ru 1.360 -2.356 0.000", "Ru -2.720 0.000 0.000", "Ru -1.360 2.356 0.000", "Ru 1.362 0.786 -2.226", "Ru -1.362 -0.786 2.226", "Ru 1.362 -0.786 2.226", "Ru 0.000 -1.573 -2.226", "Ru 0.000 1.573 2.226", "Ru -1.362 0.786 -2.226", "Ru 2.666 1.539 2.182", "Ru -2.666 -1.539 -2.182", "Ru 0.000 -3.078 2.182", "Ru 2.666 -1.539 -2.182", "Ru -2.666 1.539 2.182", "Ru 0.000 3.078 -2.182", "Ru 1.333 0.770 4.361", "Ru -1.333 -0.770 -4.361", "Ru 0.000 -1.539 4.361", "Ru 1.333 -0.770 -4.361", "Ru -1.333 0.770 4.361", "Ru 0.000 1.539 -4.361", "Ru -4.009 -0.776 2.196", "Ru 2.676 3.083 -2.196", "Ru -2.676 -3.083 2.196", "Ru 4.009 0.776 -2.196", "Ru 4.015 2.318 0.000"]}, "notes_on_the_results": {"doubts": ["The two farthest sites differ by 0.107 eV, or 56% of the largest energy near the fault, so the reference is that uncertain."]}, "run_times": ["r²SCAN relaxation of the perfect crystal, in the DFT code (1 atoms): 14 s on 8 vCPUs (AMD EPYC).", "r²SCAN relaxation of a fault, with single points of it and of the perfect crystal, in the DFT code (16 atoms): 452 s on 16 vCPUs (AMD EPYC).", "a search of a guest's sites and forms on the learned potential PET-MAD (192 atoms): 78 s on 16 vCPUs (Intel Xeon).", "r²SCAN runs of the wide cell without a guest, in the DFT code, 2 runs (192 atoms): 97 to 582 s each on 16 vCPUs (AMD EPYC).", "r²SCAN relaxation and single point of a guest at one site, in the DFT code, 5 runs (192 atoms): 1,206 to 3,440 s each on 32 vCPUs (AMD EPYC, Intel Xeon).", "PBEsol search for the perfect crystal's volume, in the DFT code (1 atoms): 8 s on 8 vCPUs (AMD EPYC).", "PBEsol single points on r²SCAN's structures, in the DFT code, 4 runs (192 atoms): 790 to 2,746 s each on 16 vCPUs (AMD EPYC, AMD EPYC 9755, Intel Xeon).", "RPBE search for the perfect crystal's volume, in the DFT code (1 atoms): 7 s on 8 vCPUs (AMD EPYC).", "RPBE single points on r²SCAN's structures, in the DFT code, 4 runs (192 atoms): 820 to 6,043 s each on 16 vCPUs (AMD EPYC 9755, Intel Xeon, Intel Xeon Platinum 8259CL)."]}